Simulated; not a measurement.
{"formula": "CdCoF6", "space_group": "R-3", "property": "relaxed structure and formation energy", "method": {"name": "r²SCAN+U (U = 2.3 eV on Co)", "program": "dft", "known_error": "On oxides and halides with a U in our tests, it missed measured formation enthalpies by 0.03 eV per atom and volumes by 1% on average. Its competing phases and elements may have used any of our builds. Put on one zero, their energies agreed within 0.13 meV per atom in nine of ten, but about one magnetic run in fifty ended in another state."}, "notes": ["A learned potential took the relaxation's first steps, and DFT finished it. No distortion of lower symmetry was looked for, except any that an order of spins or orbitals brings, so the crystal may be unstable against one.", "The hull is built from a list of measured and predicted phases of these elements, in the same method. Most of those were relaxed by a learned potential and then loosely by DFT, which in a few left the potential's cell as it was.", "The energies of the metals with a U, and of O₂, F₂ and Cl₂, each have a shift that is fitted to measured formation enthalpies.", "In our tests on fluorides of Cr and Co, the method favoured the metal's higher valence by about 0.2 eV per metal atom, which bears on the energy above the hull.", "The formation energy is relative to hcp Cd, Co's fitted energy and F₂'s fitted energy.", "Our list of phases has no other structure of this formula, so none was compared.", "Its gap is called direct or indirect in the zone of the magnetic cell, which is twice as large as the crystal's primitive cell and folds its bands.", "In our tests on five chlorides and bromides, the gap in r²SCAN with a U was up to 1.5 eV too narrow. We have tested no fluoride, whose gap may be several eV too narrow.", "r²SCAN+U can choose the wrong magnetic order, or give one to a crystal that really has none."], "caution": "Some of these results are doubtful; see the notes after them.", "values": {"formation_energy_eV_per_atom": -2.042, "energy_above_hull_meV_per_atom": 0, "band_gap_eV": 2.11, "gap_is_direct": false, "least_direct_gap_eV": 2.18, "density_g_per_cm3": 4.74, "volume_Å3_per_atom": 12.49, "magnetic_order": "antiferromagnetic", "kind_of_order_is_decided_in_this_method": false, "net_moment_μB_per_formula_unit": 0.0, "dimensions_of_bonding": 3, "is_polar": false, "nearest_neighbours_Å": {"Co–F": 1.79, "Cd–F": 2.23}, "neighbours": {"Cd": "6 F at 2.23 Å [CdF₆ octahedron]", "Co": "6 F at 1.79 Å [CoF₆ octahedron]", "F": "1 Co at 1.79 Å and 1 Cd at 2.23 Å (Co–F–Cd 133°)"}, "shortest_distances_of_other_pairs_Å": {"Cd–Co": 3.69}, "lowest_mixture_of_other_formulas": [{"formula": "CoF3", "space_group": "C2/c", "share_of_atoms": 0.5, "formation_energy_eV_per_atom": -2.131}, {"formula": "CdF2", "space_group": "Fm-3m", "share_of_atoms": 0.375, "formation_energy_eV_per_atom": -2.509, "structure_is_from": "the Materials Project"}, {"formula": "F2", "share_of_atoms": 0.125}], "energy_above_that_mixture_meV_per_atom": -35}, "structure": {"cell": {"a": 5.021, "c": 13.726}, "sites": [["Cd", "3a", 0, 0, 0], ["Co", "3b", 0, 0, 0.5], ["F", "18f", 0.0145, 0.2982, 0.4253]], "relaxed_in": "r²SCAN+U (U = 2.3 eV on Co)", "before_relaxation": {"source": "a calculated one, made by putting other elements into a structure from the Materials Project or the Crystallography Open Database and relaxing it with the learned potential PET-OMat", "space_group": "R-3", "cell": {"a": 5.209, "c": 13.806}, "sites": [["Cd", "3a", 0, 0, 0], ["Co", "3b", 0, 0, 0.5], ["F", "18f", 0.0007, 0.2841, 0.425]]}}, "notes_on_the_results": {"notes": ["The lowest orders that were compared lie within 1 meV per magnetic atom of each other, so in this method the crystal would order only below about 10 K, if at all, unless other pairs of spins couple more strongly.", "Through its 6 F, Cd shares corners with 6 Co. Through its 6 F, Co shares corners with 6 Cd.", "The relaxed crystal is itself among the listed phases, one built by analogy with a form of CdRhF₆.", "The magnetic order is undecided, since the lowest states are too close to rank with confidence.", "The gap depends on the order: in r²SCAN+U and on the same k-points, another state, with a net moment of 1.0 μB per formula unit, has a gap that is 0.08 eV narrower.", "Occupations of the d shells' natural orbitals, out of 1 for each spin, with U = 2.3 eV on Co: Co, majority 1.00 × 2, 0.99, 0.45 × 2 and minority 1.00 × 2, 0.36 × 2, 0.20.", "The electrons with a U may settle in several states, and this is the lowest that a search found in this cell."]}, "run_times": {"relaxation_and_ground_state": ["r²SCAN+U single point, 16 runs: from 3 s (8 atoms, 98 k-points, light settings) to 20 s (8 atoms, 400 k-points, spin-polarised, light settings) on 4 vCPUs (AMD EPYC), summing to 2.5 min.", "r²SCAN+U single point, 6 runs (16 atoms, spin-polarised): from 7 s (54 k-points, light settings) to 19 s (200 k-points, light settings) on 16 vCPUs, summing to 71 s.", "r²SCAN+U relaxation, 2 runs (8 atoms, 98 k-points, spin-polarised, 7 steps): 10 to 17 s each on 4 vCPUs (AMD EPYC).", "r²SCAN+U search for the lowest filling of the orbitals, 2 runs (spin-polarised, light settings): 6 s (16 atoms, 16 k-points) and 40 s (8 atoms, 25 k-points) on 4 vCPUs (AMD EPYC).", "r²SCAN+U single point with band energies, 2 runs (16 atoms, 256 k-points, spin-polarised): 12 s (bands at 17 k-points) and 14 s (bands at 46 k-points) on 16 vCPUs.", "Together these used 41 vCPU-minutes."]}}